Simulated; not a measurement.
{"formula": "KScCl2F2", "space_group": "P4/mmm", "property": "refractive index and optical absorption", "method": {"name": "r²SCAN by independent particles, moved to HSE06's gap, without excitons, local fields, phonons or spin–orbit coupling", "program": "dft", "known_error": "In our tests on 54 crystals with direct gaps over 1.2 eV, it missed the refractive index measured below the gap by 3% on average, while Abbe numbers were about a quarter too high, and absorption near the edge was often only half the measured."}, "notes": ["The onsets rest on HSE06's gap, which is too narrow in such halides, and leave out excitons, which lower a real edge and so take back part of that error. In our tests on five, that gap lay from 1.5 eV under the measured edge of absorption to 0.3 above it.", "The remaining notes are on the crystal's structure and ground state.", "The gap of a halide in r²SCAN is typically 25 to 35% too narrow, by our tests."], "values": {"refractive_index_at_long_wavelengths": 1.58, "electronic_permittivity": 2.5, "refractive_index_at_589_nm": 1.6, "refractive_index_at_589_nm_by_polarisation": {"across c": 1.56, "along c": 1.68}, "birefringence_at_long_wavelengths": 0.115, "birefringence_at_589_nm": 0.128, "abbe_number": 46, "onset_of_direct_absorption_at_1_per_μm_eV": 6.14, "onset_above_band_gap_eV": 0.04, "onset_of_direct_absorption_at_10_per_μm_eV": 6.19, "direct_absorption_at_589_nm_per_μm": 0, "efficiency_of_an_ideal_solar_cell_0.5_μm_thick_by_direct_absorption_percent": 0.0}, "structure": {"cell": {"a": 4.02, "c": 8.36}, "sites": [["K", "1a", 0, 0, 0], ["Sc", "1d", 0.5, 0.5, 0.5], ["Cl", "2h", 0.5, 0.5, 0.2011], ["F", "2e", 0, 0.5, 0.5]], "relaxed_in": "r²SCAN", "starting_structure": "a calculated one, made by putting other elements into a structure from the Materials Project or the Crystallography Open Database and relaxing it with the learned potential PET-OMat"}, "ground_state": {"method": "r²SCAN", "program": "dft", "energy_above_hull_meV_per_atom": 5, "magnetic_order": "none"}, "notes_on_the_results": {"notes": ["Every transition is moved up by 1.25 eV, which makes the least direct gap 6.14 eV, as in HSE06. The band gap in HSE06 is 6.10 eV, and without phonons nothing is absorbed between the two.", "The transition across r²SCAN's least direct gap, at R, is weak: its Kane energy 2|p|²/m is 0.77 eV, as a mean over polarisations (0.00 across c and 2.3 along c). No transition at that point up to 3.0 eV higher has a mean Kane energy of 1 eV. But absorption is strong just above that gap, so the transition across the least direct gap doesn't describe the edge.", "Some polarisation reaches 1 per μm at 6.14 eV, and at 6.35 eV all of them do, a spread of 0.21 eV. By axis, it is first reached at 6.35 eV across c and 6.14 eV along c.", "Up to 13 eV, the mean ε₂, smoothed by 0.1 eV, has 7 peaks, of which the lowest in energy and the most prominent are 1.2 at 6.4 eV, 2.4 at 8.1 eV, 2.7 at 10.5 eV and 3.0 at 11.3 eV."]}, "run_times": {"this_property": ["HSE06 single point with band energies (6 atoms, 75 k-points, bands at 5 k-points): 6 s on 16 vCPUs (AMD EPYC).", "r²SCAN single point with independent-particle optics (6 atoms, 128 k-points, 55 bands, k·p interpolation between the k-points): 23 s on 4 vCPUs (AMD EPYC).", "r²SCAN single point with independent-particle optics (6 atoms, 128 k-points, 1 k-point for the optics, 21 empty bands): 7 s on 4 vCPUs (AMD EPYC).", "Together these used 3.6 vCPU-minutes."]}}